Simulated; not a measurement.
{"formula": "Cu3GaAl2Se6", "space_group": "C2", "property": "point defect", "of": {"defect": "F on Se's site", "site": ["Se", "4c", 0.25, 0.3762, 0.0013]}, "method": {"name": "HSE06 supercell at one k-point, with the atoms held where r²SCAN left them after a search in PBEsol, and corrected for its size", "program": "VASP 6.6.1, with our DFT code for the band gap and the permittivities, and pydefect 0.10.1 for the correction", "known_error": "Twenty donors' levels were 0.13 eV from measured ones on average, but the eight deeper than 0.1 eV were 0.3 off and the worst 1.2."}, "notes": ["Only the nearest neighbours are listed, so longer bonds may be left out.", "The remaining notes are on the crystal's structure and ground state.", "r²SCAN puts Cu's and Ag's filled d levels too high, so such a compound's gap is typically 0.6 to 1.1 eV too narrow, and can close."], "values": {"host_band_gap_eV": 1.91, "stable_charges": [1, -1], "further_charges_may_be_stable": true, "transition_levels": [{"charges": "+1/-1", "above_valence_band_eV": 1.12, "below_conduction_band_eV": 0.8}]}, "structure": {"cell": {"a": 7.919, "b": 11.061, "c": 12.521, "beta": 108.43}, "sites": [["Cu", "2a", 0, 0, 0], ["Cu", "2b", 0, 0.2517, 0.5], ["Cu", "4c", 0.1665, 0.5008, 0.3336], ["Cu", "4c", 0.1666, 0.75, 0.8328], ["Ga", "4c", 0.1668, 0.2505, 0.8337], ["Al", "2a", 0, 0.5005, 0], ["Al", "2b", 0, 0.7507, 0.5], ["Al", "4c", 0.1669, 1.0006, 0.3334], ["Se", "4c", 0.0822, 0.6245, 0.1665], ["Se", "4c", 0.0814, 0.8758, 0.6656], ["Se", "4c", 0.0834, 0.3765, 0.6662], ["Se", "4c", 0.0845, 0.1244, 0.1669], ["Se", "4c", 0.25, 0.3762, 0.0013], ["Se", "4c", 0.2495, 0.626, 0.5011]], "relaxed_in": "r²SCAN", "starting_structure": "a guess, made by putting other elements into another crystal's structure, and relaxing or resizing it with learned potentials"}, "ground_state": {"method": "r²SCAN", "program": "our DFT code", "energy_above_hull_meV_per_atom": 1, "magnetic_order": "none"}, "notes_on_the_results": {"notes": ["Charges from +1 to −1 were calculated, in a supercell of 72 atoms whose images lie 11.1 Å apart. There, at one mean-value k-point, away from Γ, VASP relaxed eleven defect structures with PBEsol, and then, with r²SCAN, the best at each charge that the defect held. A relaxation stops, often at its first step in the second functional, once it is predicted to gain under 4 meV more in the first or 8 meV in the second, and that gain is counted. One that runs out of steps may have up to 50 meV left. The size correction (after Kumagai and Oba) uses a static permittivity of 9.6 to 10.1 by axis. Of three sites it is on the one that is lowest at a charge of +1, by 0.03 and 0.06 eV in PBEsol. Its other charges were started only there, and on another site its levels may differ. Of the six sites that Se has, only three were calculated.", "VASP then ran HSE06 on four of the defect's structures and on the perfect cell, with the atoms held. Those are the states that were stable in r²SCAN or might become so, and the hybrid hasn't tested any other charge. The valence-band top is the perfect cell's highest level, moved by r²SCAN's step from its k-point to the true top, and the gap of 1.9 eV is HSE06's by our DFT code.", "As the Fermi level rises through the gap, the defect's charge goes from +1 to −1. (+1/−1) lies 1.12 eV above the valence-band top and 0.80 eV below the conduction-band bottom. It takes more than one electron at once, but there the charge 0 lies 0.07 eV higher, so near that a negative U isn't shown.", "Counting from the valence-band top, the study from r²SCAN's energies, in the same gap, has (+1/−1) at 1.11 eV.", "At a charge of +1, it has 1 Al at 1.74 Å and 1 Ga at 2.35 Å, where Se had 2 Cu at 2.41 Å, 1 Al at 2.41 Å and 1 Ga at 2.43 Å (of which 2 Cu are now 3.56 to 3.63 Å away), and lies 0.8 Å off the site. At a charge of −1, it has 1 Al at 1.69 Å, where Se had 2 Cu at 2.41 Å, 1 Al at 2.41 Å and 1 Ga at 2.43 Å (of which 2 Cu are now 2.74 to 3.05 Å away and 1 Ga is now 2.73 Å away), and lies 1.1 Å off the site, and one Ga atom has moved 1.1 Å towards the defect's site."]}, "run_times": {"this_property": ["Our DFT code, r²SCAN single point (24 atoms, 24 k-points): 23 s on 4 vCPUs (AMD EPYC).", "Our DFT code, HSE06 single point with band energies (24 atoms, 45 k-points, bands at 1 k-point): 8.0 min on 32 vCPUs (AMD EPYC).", "Our DFT code, r²SCAN single point with band energies (24 atoms, 45 k-points, bands at 4 k-points): 18 s on 16 vCPUs (AMD EPYC).", "Our DFT code, r²SCAN DFPT Γ-point phonons, permittivity and Born charges with their ground state (24 atoms, 45 k-points, 192-point k-mesh for the density and further k-points of its own for the field's response): 12 min on 16 vCPUs (AMD EPYC).", "pydefect, finite-size charge corrections, 19 runs: 2 to 4 s each on 4 vCPUs, summing to 60 s.", "Its runs, timed or not, include those on the perfect crystal, and the semilocal search for the defect's structures."]}}